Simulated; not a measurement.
{"formula": "KHg2AlS4", "space_group": "I222", "property": "spin–orbit splittings at the band edges", "method": {"name": "r²SCAN with spin–orbit coupling", "program": "dft", "known_error": "In our tests on 11 semiconductors with no atom heavier than tellurium, r²SCAN's split-off energies were typically 5% under the measured ones (in Carrier and Wei, arXiv:cond-mat/0403409), while its gaps are usually too narrow, and its spin splittings have had only one test against measurement (Sakano et al., arXiv:1205.3005)."}, "notes": ["The bands, and so the gap, were made self-consistent with spin–orbit coupling, with no atom moved.", "Coordinates of k are in the reciprocal axes of the conventional cell.", "The remaining notes are on the crystal's structure and ground state.", "The gap in r²SCAN+rVV10 is typically 20 to 30% too narrow, by our tests."], "values": {"r²SCAN_gap_without_the_coupling_eV": 1.82, "r²SCAN_gap_with_the_coupling_eV": 1.82, "valence_top_at": "near k = (0.08, 0, 1)", "conduction_bottom_at": "Γ", "valence_spin_splitting_meV": 17, "valence_spin_splitting_coefficient_α_eV_Å": 0.14, "conduction_spin_splitting_meV": 0, "conduction_spin_splitting_coefficient_α_eV_Å": 0.09}, "structure": {"cell": {"a": 6.455, "b": 7.499, "c": 8.321}, "sites": [["K", "2a", 0, 0, 0], ["Hg", "4j", 0, 0.5, 0.185], ["Al", "2c", 0, 0, 0.5], ["S", "8k", 0.2003, 0.1807, 0.3469]], "relaxed_in": "r²SCAN+rVV10", "starting_structure": "a calculated one from the Alexandria database"}, "ground_state": {"method": "r²SCAN+rVV10", "program": "dft", "energy_above_hull_meV_per_atom": 33, "magnetic_order": "none"}, "notes_on_the_results": {"notes": ["Without the coupling, neither edge is a threefold level that lies clear of the other bands, so no split-off energy is given.", "Spins at the valence edge: the band's two branches lie 17 meV apart. The edge lies 0.081 Å⁻¹ from the zone-boundary point k = (0, 0, 1), where time reversal makes them meet, and 5.4 meV higher than the band there. Near that point they part by 2αk, with a linear coefficient α of 0.14 eV Å across [0 1 0] and next to nothing along it. The spins turn the opposite way to k as k goes round the point, in Dresselhaus's pattern. Their component along any one axis makes up at most 55% of their squared length, with each direction of k weighted by its splitting squared. Rashba's pattern makes up 0% of the spins' squared length, with the same weights.", "Spins at the conduction edge: the band's two branches lie within 1 meV of each other. Near Γ they part by 2αk, with a linear coefficient α of 0.09 eV Å along [1 0 0], 0.07 along [0 1 0], and next to nothing at right angles to both. The spins turn the opposite way to k as k goes round the point, in Dresselhaus's pattern. Their component along any one axis makes up at most 63% of their squared length, with each direction of k weighted by its splitting squared. Rashba's pattern makes up 0% of the spins' squared length, with the same weights."]}, "run_times": {"this_property": ["r²SCAN single point, 2 runs (8 atoms): 9 s (45 k-points) and 14 s (6×6×6 k-mesh) on 4 vCPUs (Intel Xeon).", "r²SCAN single point with band energies, 2 runs (8 atoms, 45 k-points): 10 s (bands at 8 k-points) and 13 s (bands at 70 k-points) on 4 vCPUs (Intel Xeon).", "r²SCAN+SOC single point with band energies (8 atoms, 45 k-points, with a search for the band edges over many further k-points): 26 s on 16 vCPUs (Intel Xeon).", "Together these used 10 vCPU-minutes."]}}